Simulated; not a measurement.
{"formula": "Pr5C2Br8", "space_group": "P-1", "property": "effective masses", "method": {"name": "r²SCAN+rVV10 without spin–orbit coupling or phonons, as the bare bands' conductivity masses, averaged over each edge's carriers at 300 K", "program": "Our DFT code and BoltzTraP2 26.3.1", "known_error": "We have no test with 4f electrons in the core, and in our tests against HSE06 with spin–orbit coupling, r²SCAN's mean masses were 8% off for the electrons of 12 semiconductors and 13% off for the holes of nine, which were mostly too light."}, "notes": ["A carrier's mass is the harmonic mean over directions.", "The distance to the next band is the least at one k-point, among the states within 0.1 eV of the edge.", "A density-of-states mass gives the effective density of states at 300 K, and can lie under the conductivity mass where a band isn't parabolic.", "Real 4f levels, which are left out, can lie within the gap, and then take the place of a band edge.", "Values are capped at 50 mₑ. A heavier mass is only rough, and the interpolation's noise can make it far too light.", "Coordinates of k are in the reciprocal axes of the conventional cell.", "The remaining notes are on the crystal's structure and ground state.", "Pr is calculated as trivalent, with its 4f electrons held in the core, so their moment and levels are left out. Its PAW file is pslibrary's, regenerated with an added f projector that was set by agreement with VASP."], "caution": "The crystal's structure or ground state is in some doubt; see the notes after the results.", "values": {"electron_mass_mₑ": 2.5, "electron_masses_by_direction_mₑ": {"at 15° from [110]": 1.6, "at 18° from a": 1.8, "at 2° from the normal to the ab plane": 49}, "electron_density_of_states_mass_mₑ": 2.2, "effective_density_of_conduction_states_at_300_K_per_cm3": 8.3e+19, "conduction_bottom_at": "zone-boundary point k = (0, 0.5, −0.5)", "distance_to_the_next_conduction_band_eV": 0.1, "hole_mass_mₑ": 1.3, "hole_masses_by_direction_mₑ": {"at 4° from a": 0.51, "at 9° from b": 2.4, "normal to the ab plane": "over 50"}, "hole_density_of_states_mass_mₑ": 1.8, "effective_density_of_valence_states_at_300_K_per_cm3": 5.8e+19, "valence_top_at": "zone-boundary point k = (0.5, 0, −0.5)", "distance_to_the_next_valence_band_eV": 0.06}, "structure": {"cell": {"a": 9.139, "b": 12.229, "c": 16.758, "alpha": 100.19, "beta": 89.89, "gamma": 95.75}, "sites": [["Pr", "2i", 0.0528, 0.242, 0.2546], ["Pr", "2i", 0.0851, 0.9333, 0.115], ["Pr", "2i", 0.1199, 0.1489, 0.4671], ["Pr", "2i", 0.1626, 0.014, 0.6987], ["Pr", "2i", 0.182, 0.8693, 0.3232], ["Pr", "2i", 0.2431, 0.498, 0.1967], ["Pr", "2i", 0.3255, 0.2309, 0.0544], ["Pr", "2i", 0.3368, 0.435, 0.4095], ["Pr", "2i", 0.3737, 0.1299, 0.2736], ["Pr", "2i", 0.41, 0.6124, 0.7767], ["C", "2i", 0.1011, 0.0233, 0.2486], ["C", "2i", 0.1082, 0.0723, 0.3307], ["C", "2i", 0.3201, 0.2968, 0.1933], ["C", "2i", 0.3245, 0.3466, 0.2756], ["Br", "2i", 0.007, 0.8522, 0.9291], ["Br", "2i", 0.0176, 0.3582, 0.4322], ["Br", "2i", 0.0729, 0.5486, 0.7822], ["Br", "2i", 0.1238, 0.2329, 0.6561], ["Br", "2i", 0.1613, 0.7259, 0.1589], ["Br", "2i", 0.2048, 0.9311, 0.5129], ["Br", "2i", 0.2087, 0.429, 0.0192], ["Br", "2i", 0.2363, 0.1237, 0.8695], ["Br", "2i", 0.2487, 0.6433, 0.3678], ["Br", "2i", 0.2854, 0.8113, 0.7306], ["Br", "2i", 0.3435, 0.5005, 0.6007], ["Br", "2i", 0.3614, 0.7073, 0.9491], ["Br", "2i", 0.4004, 0.0084, 0.0955], ["Br", "2i", 0.4366, 0.2237, 0.4572], ["Br", "2i", 0.457, 0.3975, 0.815], ["Br", "2i", 0.4997, 0.9238, 0.3196]], "relaxed_in": "r²SCAN+rVV10", "starting_structure": "a calculated one from the Materials Project"}, "ground_state": {"method": "r²SCAN+rVV10", "program": "our DFT code", "energy_above_hull_meV_per_atom": 0, "magnetic_order_without_4f_moments": "none"}, "notes_on_the_results": {"notes": ["Holes, whose edge lies at the zone-boundary point k = (0.5, 0, −0.5): 0.51 mₑ at 4° from a, 2.39 at 9° from b and 230 normal to the ab plane, with a harmonic mean of 1.27. Their density-of-states mass, with all bands and valleys, is 1.75 mₑ. At the edge's own wavevector, the next band lies 0.09 eV lower. Among the states within 0.1 eV of the edge, that vertical distance falls to about 0.06 eV.", "The remaining notes are on the crystal's structure and ground state.", "In r²SCAN+rVV10, a gap as narrow as this crystal's is often half the real one, or less."]}, "run_times": {"this_property": ["Our DFT code, r²SCAN+rVV10 single point with band energies, 5 runs (60 atoms, 18 k-points): from 62 s (bands at 19 k-points) to 8.6 min (bands at 320 k-points) on 16 vCPUs (AMD EPYC), summing to 26 min.", "BoltzTraP2, band interpolation and Boltzmann transport (60 atoms, 6 bands, 410 irreducible k-points): 4 s on 4 vCPUs (Intel Xeon).", "Together these used 6.9 vCPU-hours."]}}